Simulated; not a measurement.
{"formula": "Ni3Sb", "space_group": "Fm-3m", "property": "orbital make-up of the electronic states", "method": {"name": "r²SCAN, with Löwdin's projections of the states", "program": "our DFT code", "known_error": "In our tests on 61 crystals, our DFT code and VASP agreed within 0.05 eV on a centre and 1 point on a share nine times in ten, but another choice of orbitals often changes a share by 10 to 60% of itself, and typically moves a centre by 0.1 eV, or by 0.3 for an early metal's d and 0.7 for a metal's p."}, "notes": ["Our DFT code projects the states on free atoms' orbitals, made orthogonal by Löwdin's method, and our own script averages over energy, so counts and shares are approximate.", "A shell's centre is the mean energy of the middle 80% of its filled states, over all its element's atoms, and its marks are the means around their 10% and 90% points. Its count includes its share of the bonds, so a formally empty shell has one too.", "Energies are from the Fermi level, and states are counted down to −12 eV, or −17 for Sb 5s and Sb 5p. A shell may have gaps between its marks, so its centre is a mean and needn't be a level. Weight in a distant band can pull a mark far out, and the centre too.", "Densities of states are of both spins, and are converged to about 5%, except beside narrow peaks and in dips. Those at the Fermi level are averaged over about 0.1 eV, so beside a steep edge they take in its tail.", "The rest of the states lies in shells that aren't named, such as most elements' outer s, or in no orbital, as between the atoms. Most metals' empty p shells aren't projected on, so their neighbours' counts and shares take in part of that weight.", "These states are calculated without spin–orbit coupling, which would split Sb 5p.", "The remaining notes are on the crystal's structure and ground state.", "A real form can lie above another if it is made at high pressure or temperature. DFT can also misrank two forms, as r²SCAN puts rutile above anatase, and hcp Co above bcc."], "caution": "The crystal's structure or ground state is in some doubt; see the notes after the results.", "structure": {"cell": {"a": 5.865}, "sites": [["Ni", "4a", 0, 0, 0], ["Ni", "8c", 0.25, 0.25, 0.25], ["Sb", "4b", 0.5, 0.5, 0.5]], "relaxed_in": "r²SCAN", "starting_structure": "a calculated one from the Materials Project"}, "values": {"filled_shells": {"Ni 3d": {"electrons_per_atom": 9.0, "centre_eV": -1.87, "lower_mark_eV": -3.7, "upper_mark_eV": -0.7}, "Sb 5s": {"electrons_per_atom": 1.5, "centre_eV": -11.26, "lower_mark_eV": -12.5, "upper_mark_eV": -7.0}, "Sb 5p": {"electrons_per_atom": 3.7, "centre_eV": -5.34, "lower_mark_eV": -7.3, "upper_mark_eV": -2.4}}, "states_at_the_fermi_level_per_eV_per_atom": 0.61, "mean_states_per_eV_per_atom_in_ranges_from_the_fermi_level": {"−1.5 to 0 eV": 1.88, "−0.3 to 0 eV": 0.71, "0 to 0.3 eV": 0.55, "0 to 1.5 eV": 0.4}, "shares_at_the_fermi_level_percent": {"Ni 3d": 77, "Sb 5p": 13, "Sb 5s": 2, "the rest": 8}, "states_at_the_fermi_level_per_eV_per_atom_of_its_element": {"Ni 3d": 0.63, "Sb 5s": 0.046, "Sb 5p": 0.31}}, "ground_state": {"method": "r²SCAN", "program": "our DFT code", "energy_above_hull_meV_per_atom": 68, "magnetic_order": "none"}, "notes_on_the_results": {"notes": ["Within 1.5 eV of the Fermi level the density of states, per eV and atom and averaged over about 0.1 eV, is highest (5.86) at −0.90 eV. It stays above half of that from −1.08 to −0.73 eV. Within 1.5 eV of the Fermi level it is lowest (0.23) at the upper end of that range.", "The remaining notes are on the crystal's structure and ground state.", "Another structure of this formula, one built by analogy with a form of Pt₃Sb, in space group I4/mmm, lies 48 meV per atom below the crystal."]}, "run_times": {"this_property": ["Our DFT code, r²SCAN single point with density of states (4 atoms, 11×11×11 k-mesh, 19×19×19 k-mesh for the density of states): 8 s on 4 vCPUs (AMD EPYC)."]}}